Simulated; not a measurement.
{"material": "amorphous Hf₀.₈Ti₀.₂O₂ on GaN", "family": "amorphous insulators on GaN and silicon carbide", "design": {"channel": "GaN", "host": "Hf", "guest": "Ti", "share": 0.2, "nitrogen": 0}, "what": "one periodic stack of amorphous Hf₀.₈Ti₀.₂O₂ and GaN(0001), with two interfaces", "formula": "Ga120Hf28Ti7H18N120O79", "method": "Quenched from the melt with the learned potential PET-MAD, and partly relaxed in r²SCAN with the channel's inner planes held. The barriers use this stack's line-up, HSE06 edges for the channel, and dielectric-dependent PBE0 edges for the vibrating glass. The channel is two mirrored halves, whose backs are capped with hydrogen and face each other across a gap.", "check_against_measurements": {"summary": "Barriers for holes were compared with 18 photoemission values from three groups, mostly of simple oxides on GaN. A change of insulator within one group's values was 0.63 eV off, against 1.03 eV for predicting no change, but among the metal oxides alone it was hardly better than predicting no change. Barriers for electrons failed the same check (1.6 eV off, no better than no change), and oxynitrides, the interface's own dipole and the other properties are unchecked.", "properties": {"barrier for holes": {"bar": "missed, with an error in a change of 0.63 eV, where 0.5 was allowed and predicting no change gives 1.03", "least_change_taken_as_resolved": "0.65 eV"}}, "failed": {"barrier for electrons": "an error in a change of 1.63 eV, against a bar of 0.50 and 1.60 for predicting no change"}}, "known_limit": "Against 12 measured cases on GaN and SiC, ten of this method's conduction edges were within about 0.8 eV, as often high as low. MgO's was about 3 eV too low, and that of an oxide of Al and Ti 1.5 eV too high. So a change in the barrier for electrons between insulators was no better than predicting none.", "caveats": ["By our own rule, a cell is partly crystallised if its cations' strongest Bragg peak is over half a perfect crystal's. Glassy ones have 0.15 to 0.4 of it, and some lie between.", "The hybrid's gaps of these glasses can miss those of real films by about 2 eV either way. Silica's is 9.9 eV against a measured 8.9 (Afanas'ev and Stesmans, 2000), and MgO's barriers on GaN are 2.3 eV for holes and 0.1 for electrons, against a measured 1.2 and 2.8 (Supardan and colleagues, 2019)."], "against_photoemission": "This very pair wasn't compared. In the check's HfO₂ on GaN, the barrier for holes is 0.31 eV above the median of 2 series of measurements (whose values span 1.3 eV). This design may miss by another amount.", "quench_ps": 13.8, "partly_crystallised": false, "strongest_bragg_peak_of_the_cations": 0.411, "barriers_ev": {"electrons": 1.174, "holes": 1.266}, "r2scan_gap_at_one_k_point_ev": 2.392, "largest_force_left_ev_angstrom": 0.086, "structure_from_learned_potential": {"lattice_angstrom": [[9.567, 5.524, 0.0], [-9.567, 5.524, 0.0], [0.0, 0.0, 44.191]], "sites_fractional": [["Ga", 0.0004, 0.503, 0.636], ["Ga", 0.1698, 0.8354, 0.635], ["Ga", 0.0012, 0.0006, 0.6355], ["Ga", 0.1647, 0.3351, 0.6374], ["Ga", 0.3365, 0.6706, 0.6346], ["Ga", 0.3352, 0.1726, 0.6348], ["Ga", 0.5012, 0.5029, 0.6342], ["Ga", 0.6686, 0.8366, 0.6337], ["Ga", 0.5031, 0.0037, 0.6338], ["Ga", 0.6698, 0.3387, 0.6329], ["Ga", 0.8372, 0.6705, 0.6342], ["Ga", 0.8339, 0.1617, 0.6342], ["N", 0.1683, 0.668, 0.6207], ["N", 0.335, 0.004, 0.6211], ["N", 0.1655, 0.1706, 0.6211], ["N", 0.3309, 0.5006, 0.6211], ["N", 0.5018, 0.8369, 0.6196], ["N", 0.5025, 0.338, 0.6196], ["N", 0.6688, 0.6686, 0.6204], ["N", 0.8352, 0.9989, 0.6191], ["N", 0.669, 0.1679, 0.6199], ["N", 0.8381, 0.5044, 0.6196], ["N", 0.006, 0.8375, 0.6202], ["N", 0.9992, 0.3346, 0.622], ["Ga", 0.1667, 0.6667, 0.5764], ["Ga", 0.3333, 0.0005, 0.5764], ["Ga", 0.166, 0.1673, 0.5768], ["Ga", 0.3324, 0.4995, 0.5766], ["Ga", 0.5003, 0.8338, 0.5758], ["Ga", 0.5002, 0.334, 0.5759], ["Ga", 0.6671, 0.6668, 0.5762], ["Ga", 0.8338, 0.9998, 0.5757], ["Ga", 0.6671, 0.1665, 0.5759], ["Ga", 0.8345, 0.5008, 0.5759], ["Ga", 0.0011, 0.8343, 0.5762], ["Ga", 0.0004, 0.3338, 0.577], ["N", 0.0, 0.5, 0.5617], ["N", 0.1667, 0.8333, 0.5617], ["N", 0.0, 0.0, 0.5617], ["N", 0.1667, 0.3333, 0.5617], ["N", 0.3333, 0.6667, 0.5617], ["N", 0.3333, 0.1667, 0.5617], ["N", 0.5, 0.5, 0.5617], ["N", 0.6667, 0.8333, 0.5617], ["N", 0.5, 0.0, 0.5617], ["N", 0.6667, 0.3333, 0.5617], ["N", 0.8333, 0.6667, 0.5617], ["N", 0.8333, 0.1667, 0.5617], ["Ga", 0.0, 0.5, 0.5174], ["Ga", 0.1667, 0.8333, 0.5174], ["Ga", 0.0, 0.0, 0.5174], ["Ga", 0.1667, 0.3333, 0.5174], ["Ga", 0.3333, 0.6667, 0.5174], ["Ga", 0.3333, 0.1667, 0.5174], ["Ga", 0.5, 0.5, 0.5174], ["Ga", 0.6667, 0.8333, 0.5174], ["Ga", 0.5, 0.0, 0.5174], ["Ga", 0.6667, 0.3333, 0.5174], ["Ga", 0.8333, 0.6667, 0.5174], ["Ga", 0.8333, 0.1667, 0.5174], ["N", 0.1667, 0.6667, 0.5029], ["N", 0.3333, 1.0, 0.5029], ["N", 0.1667, 0.1667, 0.5029], ["N", 0.3333, 0.5, 0.5029], ["N", 0.5, 0.8333, 0.5029], ["N", 0.5, 0.3333, 0.5029], ["N", 0.6667, 0.6667, 0.5029], ["N", 0.8333, 1.0, 0.5029], ["N", 0.6667, 0.1667, 0.5029], ["N", 0.8333, 0.5, 0.5029], ["N", 0.0, 0.8333, 0.5029], ["N", 1.0, 0.3333, 0.5029], ["Ga", 0.1667, 0.6667, 0.4586], ["Ga", 0.3333, 1.0, 0.4586], ["Ga", 0.1667, 0.1667, 0.4586], ["Ga", 0.3333, 0.5, 0.4586], ["Ga", 0.5, 0.8333, 0.4586], ["Ga", 0.5, 0.3333, 0.4586], ["Ga", 0.6667, 0.6667, 0.4586], ["Ga", 0.8333, 1.0, 0.4586], ["Ga", 0.6667, 0.1667, 0.4586], ["Ga", 0.8333, 0.5, 0.4586], ["Ga", 0.0, 0.8333, 0.4586], ["Ga", 1.0, 0.3333, 0.4586], ["N", 0.0, 0.5, 0.4441], ["N", 0.1667, 0.8333, 0.4441], ["N", 0.0, 0.0, 0.4441], ["N", 0.1667, 0.3333, 0.4441], ["N", 0.3333, 0.6667, 0.4441], ["N", 0.3333, 0.1667, 0.4441], ["N", 0.5, 0.5, 0.4441], ["N", 0.6667, 0.8333, 0.4441], ["N", 0.5, 0.0, 0.4441], ["N", 0.6667, 0.3333, 0.4441], ["N", 0.8333, 0.6667, 0.4441], ["N", 0.8333, 0.1667, 0.4441], ["Ga", 0.0, 0.5, 0.3998], ["Ga", 0.1667, 0.8333, 0.3998], ["Ga", 0.0, 0.0, 0.3998], ["Ga", 0.1667, 0.3333, 0.3998], ["Ga", 0.3333, 0.6667, 0.3998], ["Ga", 0.3333, 0.1667, 0.3998], ["Ga", 0.5, 0.5, 0.3998], ["Ga", 0.6667, 0.8333, 0.3998], ["Ga", 0.5, 0.0, 0.3998], ["Ga", 0.6667, 0.3333, 0.3998], ["Ga", 0.8333, 0.6667, 0.3998], ["Ga", 0.8333, 0.1667, 0.3998], ["N", 0.1667, 0.6667, 0.3853], ["N", 0.3333, 1.0, 0.3853], ["N", 0.1667, 0.1667, 0.3853], ["N", 0.3333, 0.5, 0.3853], ["N", 0.5, 0.8333, 0.3853], ["N", 0.5, 0.3333, 0.3853], ["N", 0.6667, 0.6667, 0.3853], ["N", 0.8333, 1.0, 0.3853], ["N", 0.6667, 0.1667, 0.3853], ["N", 0.8333, 0.5, 0.3853], ["N", 0.0, 0.8333, 0.3853], ["N", 1.0, 0.3333, 0.3853], ["H", 0.3333, 1.0, 0.3623], ["H", 0.1667, 0.1667, 0.3623], ["H", 0.3333, 0.5, 0.3623], ["H", 0.5, 0.8333, 0.3623], ["H", 0.6667, 0.6667, 0.3623], ["H", 0.6667, 0.1667, 0.3623], ["H", 0.8333, 0.5, 0.3623], ["H", 0.0, 0.8333, 0.3623], ["H", 1.0, 0.3333, 0.3623], ["Ga", 0.9937, 0.4935, 0.0022], ["Ga", 0.1611, 0.8304, 0.0012], ["Ga", 0.9942, 0.9946, 0.0012], ["Ga", 0.1621, 0.3284, 0.0021], ["Ga", 0.3265, 0.6634, 0.0009], ["Ga", 0.3274, 0.1608, 0.0002], ["Ga", 0.4986, 0.4968, 0.9978], ["Ga", 0.6606, 0.8269, 0.9996], ["Ga", 0.4962, 0.9946, 0.0016], ["Ga", 0.6614, 0.3271, 0.9981], ["Ga", 0.8325, 0.6614, 0.9993], ["Ga", 0.8266, 0.1608, 0.9999], ["N", 0.1597, 0.6622, 0.0153], ["N", 0.3297, 0.9961, 0.0148], ["N", 0.1609, 0.1619, 0.0152], ["N", 0.3319, 0.4985, 0.014], ["N", 0.4938, 0.8274, 0.015], ["N", 0.4973, 0.3294, 0.0136], ["N", 0.6654, 0.661, 0.0134], ["N", 0.8263, 0.9945, 0.0144], ["N", 0.6608, 0.1632, 0.0147], ["N", 0.8265, 0.493, 0.0143], ["N", 0.9947, 0.8275, 0.0155], ["N", 0.9946, 0.3268, 0.015], ["Ga", 0.1661, 0.6665, 0.0592], ["Ga", 0.3331, 0.9999, 0.0589], ["Ga", 0.1661, 0.1658, 0.0591], ["Ga", 0.3342, 0.5003, 0.0585], ["Ga", 0.4995, 0.8327, 0.059], ["Ga", 0.5003, 0.3332, 0.0579], ["Ga", 0.6666, 0.6656, 0.058], ["Ga", 0.8322, 0.9992, 0.0585], ["Ga", 0.6661, 0.167, 0.0587], ["Ga", 0.8318, 0.4991, 0.0586], ["Ga", 0.9991, 0.8322, 0.0591], ["Ga", 0.9991, 0.3321, 0.0591], ["N", 0.0, 0.5, 0.0733], ["N", 0.1667, 0.8333, 0.0733], ["N", 0.0, 0.0, 0.0733], ["N", 0.1667, 0.3333, 0.0733], ["N", 0.3333, 0.6667, 0.0733], ["N", 0.3333, 0.1667, 0.0733], ["N", 0.5, 0.5, 0.0733], ["N", 0.6667, 0.8333, 0.0733], ["N", 0.5, 0.0, 0.0733], ["N", 0.6667, 0.3333, 0.0733], ["N", 0.8333, 0.6667, 0.0733], ["N", 0.8333, 0.1667, 0.0733], ["Ga", 0.0, 0.5, 0.1175], ["Ga", 0.1667, 0.8333, 0.1175], ["Ga", 0.0, 0.0, 0.1175], ["Ga", 0.1667, 0.3333, 0.1175], ["Ga", 0.3333, 0.6667, 0.1175], ["Ga", 0.3333, 0.1667, 0.1175], ["Ga", 0.5, 0.5, 0.1175], ["Ga", 0.6667, 0.8333, 0.1175], ["Ga", 0.5, 0.0, 0.1175], ["Ga", 0.6667, 0.3333, 0.1175], ["Ga", 0.8333, 0.6667, 0.1175], ["Ga", 0.8333, 0.1667, 0.1175], ["N", 0.1667, 0.6667, 0.132], ["N", 0.3333, 1.0, 0.132], ["N", 0.1667, 0.1667, 0.132], ["N", 0.3333, 0.5, 0.132], ["N", 0.5, 0.8333, 0.132], ["N", 0.5, 0.3333, 0.132], ["N", 0.6667, 0.6667, 0.132], ["N", 0.8333, 1.0, 0.132], ["N", 0.6667, 0.1667, 0.132], ["N", 0.8333, 0.5, 0.132], ["N", 0.0, 0.8333, 0.132], ["N", 1.0, 0.3333, 0.132], ["Ga", 0.1667, 0.6667, 0.1763], ["Ga", 0.3333, 1.0, 0.1763], ["Ga", 0.1667, 0.1667, 0.1763], ["Ga", 0.3333, 0.5, 0.1763], ["Ga", 0.5, 0.8333, 0.1763], ["Ga", 0.5, 0.3333, 0.1763], ["Ga", 0.6667, 0.6667, 0.1763], ["Ga", 0.8333, 1.0, 0.1763], ["Ga", 0.6667, 0.1667, 0.1763], ["Ga", 0.8333, 0.5, 0.1763], ["Ga", 0.0, 0.8333, 0.1763], ["Ga", 1.0, 0.3333, 0.1763], ["N", 0.0, 0.5, 0.1908], ["N", 0.1667, 0.8333, 0.1908], ["N", 0.0, 0.0, 0.1908], ["N", 0.1667, 0.3333, 0.1908], ["N", 0.3333, 0.6667, 0.1908], ["N", 0.3333, 0.1667, 0.1908], ["N", 0.5, 0.5, 0.1908], ["N", 0.6667, 0.8333, 0.1908], ["N", 0.5, 0.0, 0.1908], ["N", 0.6667, 0.3333, 0.1908], ["N", 0.8333, 0.6667, 0.1908], ["N", 0.8333, 0.1667, 0.1908], ["Ga", 0.0, 0.5, 0.2351], ["Ga", 0.1667, 0.8333, 0.2351], ["Ga", 0.0, 0.0, 0.2351], ["Ga", 0.1667, 0.3333, 0.2351], ["Ga", 0.3333, 0.6667, 0.2351], ["Ga", 0.3333, 0.1667, 0.2351], ["Ga", 0.5, 0.5, 0.2351], ["Ga", 0.6667, 0.8333, 0.2351], ["Ga", 0.5, 0.0, 0.2351], ["Ga", 0.6667, 0.3333, 0.2351], ["Ga", 0.8333, 0.6667, 0.2351], ["Ga", 0.8333, 0.1667, 0.2351], ["N", 0.1667, 0.6667, 0.2496], ["N", 0.3333, 1.0, 0.2496], ["N", 0.1667, 0.1667, 0.2496], ["N", 0.3333, 0.5, 0.2496], ["N", 0.5, 0.8333, 0.2496], ["N", 0.5, 0.3333, 0.2496], ["N", 0.6667, 0.6667, 0.2496], ["N", 0.8333, 1.0, 0.2496], ["N", 0.6667, 0.1667, 0.2496], ["N", 0.8333, 0.5, 0.2496], ["N", 0.0, 0.8333, 0.2496], ["N", 1.0, 0.3333, 0.2496], ["H", 0.3333, 1.0, 0.2727], ["H", 0.1667, 0.1667, 0.2727], ["H", 0.3333, 0.5, 0.2727], ["H", 0.5, 0.8333, 0.2727], ["H", 0.6667, 0.6667, 0.2727], ["H", 0.6667, 0.1667, 0.2727], ["H", 0.8333, 0.5, 0.2727], ["H", 0.0, 0.8333, 0.2727], ["H", 1.0, 0.3333, 0.2727], ["O", 0.8217, 0.8481, 0.7926], ["Hf", 0.6026, 0.7981, 0.9176], ["O", 0.7613, 0.8823, 0.856], ["O", 0.4187, 0.8115, 0.7811], ["Hf", 0.1538, 0.4922, 0.9353], ["O", 0.8591, 0.6483, 0.9568], ["O", 0.4819, 0.4736, 0.9564], ["Hf", 0.176, 0.2538, 0.8662], ["O", 0.3683, 0.7092, 0.676], ["O", 0.9049, 0.4917, 0.847], ["O", 0.2005, 0.8798, 0.793], ["O", 0.8136, 0.1255, 0.6756], ["Hf", 0.7481, 0.6804, 0.7657], ["O", 0.1611, 0.8382, 0.9593], ["Ti", 0.7516, 0.4655, 0.8195], ["O", 0.3656, 0.2925, 0.7922], ["O", 0.3956, 0.7425, 0.9064], ["Hf", 0.9873, 0.8356, 0.9332], ["O", 0.486, 0.9641, 0.8372], ["O", 0.4847, 0.5179, 0.6759], ["O", 0.8477, 0.3586, 0.7828], ["O", 0.2102, 0.8735, 0.8488], ["Hf", 0.5307, 0.9871, 0.7555], ["Ti", 0.6138, 0.1193, 0.82], ["O", 0.9573, 0.7882, 0.8477], ["O", 0.5165, 0.4123, 0.7282], ["O", 0.4982, 0.1112, 0.7865], ["Hf", 0.1694, 0.2441, 0.7721], ["O", 0.3393, 0.2093, 0.6746], ["O", 0.9832, 0.1832, 0.7941], ["O", 0.1159, 0.042, 0.7868], ["Hf", 0.2591, 0.026, 0.8842], ["O", 0.2758, 0.1811, 0.7403], ["O", 0.8642, 0.6273, 0.8973], ["O", 0.0309, 0.5171, 0.9032], ["O", 0.8897, 0.3274, 0.7189], ["Ti", 0.1983, 0.9726, 0.755], ["O", 0.3111, 0.2265, 0.8964], ["O", 0.3365, 0.5227, 0.7232], ["O", 0.3547, 0.4146, 0.8491], ["O", 0.0258, 0.5249, 0.6786], ["Hf", 0.8446, 0.4785, 0.9307], ["O", 0.9797, 0.9623, 0.9608], ["O", 0.1491, 0.8213, 0.9048], ["O", 0.458, 0.8015, 0.7267], ["O", 0.712, 0.0491, 0.7303], ["O", 0.3389, 0.9461, 0.7342], ["Hf", 0.9147, 0.3233, 0.867], ["Hf", 0.3234, 0.3199, 0.937], ["O", 0.9795, 0.99, 0.6762], ["Hf", 0.4985, 0.2823, 0.7604], ["O", 0.6606, 0.5531, 0.8373], ["Hf", 0.0479, 0.6783, 0.8688], ["Hf", 0.8762, 0.2069, 0.7578], ["O", 0.9959, 0.0765, 0.8475], ["O", 0.5565, 0.643, 0.8861], ["O", 0.9848, 0.4728, 0.9597], ["O", 0.7014, 0.0004, 0.9063], ["Hf", 0.6963, 0.1984, 0.6975], ["O", 0.679, 0.3251, 0.9551], ["Hf", 0.9786, 0.5488, 0.7695], ["Hf", 0.8417, 0.979, 0.704], ["O", 0.0618, 0.8584, 0.7326], ["Hf", 0.305, 0.6156, 0.761], ["O", 0.4904, 0.9822, 0.9588], ["Hf", 0.834, 0.0072, 0.8165], ["Hf", 0.5305, 0.6842, 0.704], ["O", 0.2303, 0.1046, 0.8443], ["Hf", 0.4613, 0.4947, 0.8084], ["Ti", 0.0847, 0.434, 0.7079], ["O", 0.4197, 0.0282, 0.9067], ["O", 0.8701, 0.6797, 0.6745], ["O", 0.136, 0.6116, 0.7313], ["O", 0.6627, 0.8347, 0.6756], ["O", 0.5485, 0.6336, 0.7735], ["O", 0.2175, 0.66, 0.8576], ["O", 0.6383, 0.2887, 0.833], ["O", 0.1608, 0.3524, 0.6812], ["O", 0.1075, 0.3847, 0.8531], ["Hf", 0.3141, 0.7889, 0.8205], ["O", 0.7954, 0.151, 0.9594], ["O", 0.3068, 0.1629, 0.9594], ["Ti", 0.8959, 0.0125, 0.8867], ["O", 0.888, 0.627, 0.7956], ["O", 0.2536, 0.4313, 0.9049], ["O", 0.5845, 0.188, 0.7342], ["O", 0.9704, 0.1055, 0.7372], ["Ti", 0.3588, 0.8557, 0.6965], ["Hf", 0.9999, 0.6841, 0.7028], ["O", 0.7021, 0.053, 0.7886], ["O", 0.6147, 0.7884, 0.9601], ["O", 0.5028, 0.01, 0.6777], ["O", 0.2823, 0.6615, 0.9588], ["O", 0.424, 0.6649, 0.8285], ["O", 0.191, 0.8234, 0.6782], ["O", 0.0607, 0.9976, 0.8986], ["O", 0.8077, 0.8279, 0.9097], ["O", 0.1627, 0.62, 0.7917], ["O", 0.1687, 0.3427, 0.9594], ["Hf", 0.3496, 0.5844, 0.8688], ["O", 0.6883, 0.3364, 0.6734], ["Ti", 0.1124, 0.9414, 0.8219], ["Hf", 0.7565, 0.7025, 0.8688], ["Hf", 0.3476, 0.3444, 0.7027], ["O", 0.9797, 0.2006, 0.8945], ["O", 0.8682, 0.5958, 0.7382], ["O", 0.7879, 0.1544, 0.8422], ["O", 0.6331, 0.4565, 0.7846], ["Hf", 0.323, 0.8513, 0.9328], ["O", 0.0925, 0.3675, 0.7486], ["Hf", 0.6585, 0.1337, 0.9311], ["O", 0.2804, 0.4538, 0.7869], ["O", 0.7267, 0.7735, 0.7267], ["O", 0.7741, 0.302, 0.9027]]}, "structure_after_r2scan": {"lattice_angstrom": [[9.567, 5.524, 0.0], [-9.567, 5.524, 0.0], [0.0, 0.0, 44.191]], "sites_fractional": [["Ga", 0.003, 0.5032, 0.6361], ["Ga", 0.1714, 0.8358, 0.6354], ["Ga", 0.0028, 0.0011, 0.6353], ["Ga", 0.1673, 0.3361, 0.6366], ["Ga", 0.3381, 0.6718, 0.6345], ["Ga", 0.3367, 0.1732, 0.6351], ["Ga", 0.5024, 0.5029, 0.6342], ["Ga", 0.6697, 0.8365, 0.6333], ["Ga", 0.5052, 0.0049, 0.6339], ["Ga", 0.6721, 0.3396, 0.6329], ["Ga", 0.8395, 0.6706, 0.6345], ["Ga", 0.8353, 0.1619, 0.6339], ["N", 0.1701, 0.6691, 0.6207], ["N", 0.3366, 0.0045, 0.6214], ["N", 0.1677, 0.1711, 0.621], ["N", 0.3334, 0.5023, 0.6208], ["N", 0.5034, 0.8381, 0.6195], ["N", 0.504, 0.3381, 0.6198], ["N", 0.6706, 0.6685, 0.6205], ["N", 0.8367, 0.9989, 0.6189], ["N", 0.6705, 0.1686, 0.6198], ["N", 0.8406, 0.505, 0.6197], ["N", 0.0078, 0.8378, 0.6203], ["N", 0.001, 0.3349, 0.6218], ["Ga", 0.1668, 0.6669, 0.5765], ["Ga", 0.3334, 0.0006, 0.5766], ["Ga", 0.1663, 0.1674, 0.5768], ["Ga", 0.3327, 0.4999, 0.5765], ["Ga", 0.5004, 0.834, 0.5758], ["Ga", 0.5004, 0.334, 0.576], ["Ga", 0.6674, 0.6667, 0.5762], ["Ga", 0.834, 0.9998, 0.5756], ["Ga", 0.6672, 0.1666, 0.5759], ["Ga", 0.835, 0.5011, 0.576], ["Ga", 0.0013, 0.8343, 0.5764], ["Ga", 0.0005, 0.334, 0.5769], ["N", 0.0, 0.5, 0.5617], ["N", 0.1667, 0.8333, 0.5617], ["N", 0.0, 0.0, 0.5617], ["N", 0.1667, 0.3333, 0.5617], ["N", 0.3333, 0.6667, 0.5617], ["N", 0.3333, 0.1667, 0.5617], ["N", 0.5, 0.5, 0.5617], ["N", 0.6667, 0.8333, 0.5617], ["N", 0.5, 0.0, 0.5617], ["N", 0.6667, 0.3333, 0.5617], ["N", 0.8333, 0.6667, 0.5617], ["N", 0.8333, 0.1667, 0.5617], ["Ga", 0.0, 0.5, 0.5174], ["Ga", 0.1667, 0.8333, 0.5174], ["Ga", 0.0, 0.0, 0.5174], ["Ga", 0.1667, 0.3333, 0.5174], ["Ga", 0.3333, 0.6667, 0.5174], ["Ga", 0.3333, 0.1667, 0.5174], ["Ga", 0.5, 0.5, 0.5174], ["Ga", 0.6667, 0.8333, 0.5174], ["Ga", 0.5, 0.0, 0.5174], ["Ga", 0.6667, 0.3333, 0.5174], ["Ga", 0.8333, 0.6667, 0.5174], ["Ga", 0.8333, 0.1667, 0.5174], ["N", 0.1667, 0.6667, 0.5029], ["N", 0.3333, 1.0, 0.5029], ["N", 0.1667, 0.1667, 0.5029], ["N", 0.3333, 0.5, 0.5029], ["N", 0.5, 0.8333, 0.5029], ["N", 0.5, 0.3333, 0.5029], ["N", 0.6667, 0.6667, 0.5029], ["N", 0.8333, 1.0, 0.5029], ["N", 0.6667, 0.1667, 0.5029], ["N", 0.8333, 0.5, 0.5029], ["N", 0.0, 0.8333, 0.5029], ["N", 1.0, 0.3333, 0.5029], ["Ga", 0.1667, 0.6667, 0.4586], ["Ga", 0.3333, 1.0, 0.4586], ["Ga", 0.1667, 0.1667, 0.4586], ["Ga", 0.3333, 0.5, 0.4586], ["Ga", 0.5, 0.8333, 0.4586], ["Ga", 0.5, 0.3333, 0.4586], ["Ga", 0.6667, 0.6667, 0.4586], ["Ga", 0.8333, 1.0, 0.4586], ["Ga", 0.6667, 0.1667, 0.4586], ["Ga", 0.8333, 0.5, 0.4586], ["Ga", 0.0, 0.8333, 0.4586], ["Ga", 1.0, 0.3333, 0.4586], ["N", 0.0, 0.5, 0.4441], ["N", 0.1667, 0.8333, 0.4441], ["N", 0.0, 0.0, 0.4441], ["N", 0.1667, 0.3333, 0.4441], ["N", 0.3333, 0.6667, 0.4441], ["N", 0.3333, 0.1667, 0.4441], ["N", 0.5, 0.5, 0.4441], ["N", 0.6667, 0.8333, 0.4441], ["N", 0.5, 0.0, 0.4441], ["N", 0.6667, 0.3333, 0.4441], ["N", 0.8333, 0.6667, 0.4441], ["N", 0.8333, 0.1667, 0.4441], ["Ga", 0.0, 0.5, 0.3998], ["Ga", 0.1667, 0.8333, 0.3998], ["Ga", 0.0, 0.0, 0.3998], ["Ga", 0.1667, 0.3333, 0.3998], ["Ga", 0.3333, 0.6667, 0.3998], ["Ga", 0.3333, 0.1667, 0.3998], ["Ga", 0.5, 0.5, 0.3998], ["Ga", 0.6667, 0.8333, 0.3998], ["Ga", 0.5, 0.0, 0.3998], ["Ga", 0.6667, 0.3333, 0.3998], ["Ga", 0.8333, 0.6667, 0.3998], ["Ga", 0.8333, 0.1667, 0.3998], ["N", 0.1667, 0.6667, 0.3853], ["N", 0.3333, 1.0, 0.3853], ["N", 0.1667, 0.1667, 0.3853], ["N", 0.3333, 0.5, 0.3853], ["N", 0.5, 0.8333, 0.3853], ["N", 0.5, 0.3333, 0.3853], ["N", 0.6667, 0.6667, 0.3853], ["N", 0.8333, 1.0, 0.3853], ["N", 0.6667, 0.1667, 0.3853], ["N", 0.8333, 0.5, 0.3853], ["N", 0.0, 0.8333, 0.3853], ["N", 1.0, 0.3333, 0.3853], ["H", 0.3333, 1.0, 0.3623], ["H", 0.1667, 0.1667, 0.3623], ["H", 0.3333, 0.5, 0.3623], ["H", 0.5, 0.8333, 0.3623], ["H", 0.6667, 0.6667, 0.3623], ["H", 0.6667, 0.1667, 0.3623], ["H", 0.8333, 0.5, 0.3623], ["H", 0.0, 0.8333, 0.3623], ["H", 1.0, 0.3333, 0.3623], ["Ga", 0.9953, 0.4954, 0.0022], ["Ga", 0.1631, 0.8325, 0.0013], ["Ga", 0.9959, 0.9966, 0.0011], ["Ga", 0.1637, 0.3301, 0.0021], ["Ga", 0.3283, 0.6651, 0.0006], ["Ga", 0.3296, 0.1633, 0.0003], ["Ga", 0.5005, 0.4989, 0.998], ["Ga", 0.6621, 0.8288, 0.9998], ["Ga", 0.4984, 0.9973, 0.0016], ["Ga", 0.6636, 0.3298, 0.998], ["Ga", 0.8346, 0.6639, 0.9992], ["Ga", 0.8281, 0.1627, 0.9996], ["N", 0.1617, 0.6639, 0.0152], ["N", 0.3317, 0.9983, 0.0149], ["N", 0.1628, 0.1639, 0.0152], ["N", 0.3334, 0.5003, 0.014], ["N", 0.4952, 0.8292, 0.015], ["N", 0.4994, 0.3318, 0.0137], ["N", 0.6673, 0.6632, 0.0134], ["N", 0.828, 0.9966, 0.0143], ["N", 0.6629, 0.1657, 0.0147], ["N", 0.8285, 0.4953, 0.0143], ["N", 0.9966, 0.8295, 0.0155], ["N", 0.9962, 0.3286, 0.0149], ["Ga", 0.1663, 0.6667, 0.0591], ["Ga", 0.3333, 0.0002, 0.0589], ["Ga", 0.1662, 0.1661, 0.0591], ["Ga", 0.3343, 0.5006, 0.0585], ["Ga", 0.4995, 0.8328, 0.0589], ["Ga", 0.5006, 0.3335, 0.0579], ["Ga", 0.6669, 0.6659, 0.058], ["Ga", 0.8324, 0.9996, 0.0585], ["Ga", 0.6663, 0.1673, 0.0586], ["Ga", 0.8318, 0.4994, 0.0586], ["Ga", 0.9992, 0.8324, 0.059], ["Ga", 0.9992, 0.3322, 0.059], ["N", 0.0, 0.5, 0.0733], ["N", 0.1667, 0.8333, 0.0733], ["N", 0.0, 0.0, 0.0733], ["N", 0.1667, 0.3333, 0.0733], ["N", 0.3333, 0.6667, 0.0733], ["N", 0.3333, 0.1667, 0.0733], ["N", 0.5, 0.5, 0.0733], ["N", 0.6667, 0.8333, 0.0733], ["N", 0.5, 0.0, 0.0733], ["N", 0.6667, 0.3333, 0.0733], ["N", 0.8333, 0.6667, 0.0733], ["N", 0.8333, 0.1667, 0.0733], ["Ga", 0.0, 0.5, 0.1175], ["Ga", 0.1667, 0.8333, 0.1175], ["Ga", 0.0, 0.0, 0.1175], ["Ga", 0.1667, 0.3333, 0.1175], ["Ga", 0.3333, 0.6667, 0.1175], ["Ga", 0.3333, 0.1667, 0.1175], ["Ga", 0.5, 0.5, 0.1175], ["Ga", 0.6667, 0.8333, 0.1175], ["Ga", 0.5, 0.0, 0.1175], ["Ga", 0.6667, 0.3333, 0.1175], ["Ga", 0.8333, 0.6667, 0.1175], ["Ga", 0.8333, 0.1667, 0.1175], ["N", 0.1667, 0.6667, 0.132], ["N", 0.3333, 1.0, 0.132], ["N", 0.1667, 0.1667, 0.132], ["N", 0.3333, 0.5, 0.132], ["N", 0.5, 0.8333, 0.132], ["N", 0.5, 0.3333, 0.132], ["N", 0.6667, 0.6667, 0.132], ["N", 0.8333, 1.0, 0.132], ["N", 0.6667, 0.1667, 0.132], ["N", 0.8333, 0.5, 0.132], ["N", 0.0, 0.8333, 0.132], ["N", 1.0, 0.3333, 0.132], ["Ga", 0.1667, 0.6667, 0.1763], ["Ga", 0.3333, 1.0, 0.1763], ["Ga", 0.1667, 0.1667, 0.1763], ["Ga", 0.3333, 0.5, 0.1763], ["Ga", 0.5, 0.8333, 0.1763], ["Ga", 0.5, 0.3333, 0.1763], ["Ga", 0.6667, 0.6667, 0.1763], ["Ga", 0.8333, 1.0, 0.1763], ["Ga", 0.6667, 0.1667, 0.1763], ["Ga", 0.8333, 0.5, 0.1763], ["Ga", 0.0, 0.8333, 0.1763], ["Ga", 1.0, 0.3333, 0.1763], ["N", 0.0, 0.5, 0.1908], ["N", 0.1667, 0.8333, 0.1908], ["N", 0.0, 0.0, 0.1908], ["N", 0.1667, 0.3333, 0.1908], ["N", 0.3333, 0.6667, 0.1908], ["N", 0.3333, 0.1667, 0.1908], ["N", 0.5, 0.5, 0.1908], ["N", 0.6667, 0.8333, 0.1908], ["N", 0.5, 0.0, 0.1908], ["N", 0.6667, 0.3333, 0.1908], ["N", 0.8333, 0.6667, 0.1908], ["N", 0.8333, 0.1667, 0.1908], ["Ga", 0.0, 0.5, 0.2351], ["Ga", 0.1667, 0.8333, 0.2351], ["Ga", 0.0, 0.0, 0.2351], ["Ga", 0.1667, 0.3333, 0.2351], ["Ga", 0.3333, 0.6667, 0.2351], ["Ga", 0.3333, 0.1667, 0.2351], ["Ga", 0.5, 0.5, 0.2351], ["Ga", 0.6667, 0.8333, 0.2351], ["Ga", 0.5, 0.0, 0.2351], ["Ga", 0.6667, 0.3333, 0.2351], ["Ga", 0.8333, 0.6667, 0.2351], ["Ga", 0.8333, 0.1667, 0.2351], ["N", 0.1667, 0.6667, 0.2496], ["N", 0.3333, 1.0, 0.2496], ["N", 0.1667, 0.1667, 0.2496], ["N", 0.3333, 0.5, 0.2496], ["N", 0.5, 0.8333, 0.2496], ["N", 0.5, 0.3333, 0.2496], ["N", 0.6667, 0.6667, 0.2496], ["N", 0.8333, 1.0, 0.2496], ["N", 0.6667, 0.1667, 0.2496], ["N", 0.8333, 0.5, 0.2496], ["N", 0.0, 0.8333, 0.2496], ["N", 1.0, 0.3333, 0.2496], ["H", 0.3333, 1.0, 0.2727], ["H", 0.1667, 0.1667, 0.2727], ["H", 0.3333, 0.5, 0.2727], ["H", 0.5, 0.8333, 0.2727], ["H", 0.6667, 0.6667, 0.2727], ["H", 0.6667, 0.1667, 0.2727], ["H", 0.8333, 0.5, 0.2727], ["H", 0.0, 0.8333, 0.2727], ["H", 1.0, 0.3333, 0.2727], ["O", 0.8156, 0.8477, 0.7925], ["Hf", 0.6106, 0.8072, 0.9177], ["O", 0.7693, 0.8897, 0.8564], ["O", 0.4335, 0.8232, 0.7819], ["Hf", 0.1549, 0.4937, 0.9354], ["O", 0.8643, 0.6541, 0.957], ["O", 0.4865, 0.4796, 0.9565], ["Hf", 0.1814, 0.2617, 0.8664], ["O", 0.3706, 0.7109, 0.6759], ["O", 0.9125, 0.501, 0.8471], ["O", 0.2122, 0.8838, 0.7936], ["O", 0.8139, 0.1237, 0.675], ["Hf", 0.747, 0.6835, 0.7651], ["O", 0.1661, 0.8421, 0.9595], ["Ti", 0.7577, 0.4798, 0.8203], ["O", 0.3739, 0.2956, 0.793], ["O", 0.4049, 0.7525, 0.9065], ["Hf", 0.9939, 0.842, 0.9332], ["O", 0.4953, 0.9739, 0.8376], ["O", 0.4834, 0.515, 0.6758], ["O", 0.8738, 0.3661, 0.7804], ["O", 0.2197, 0.88, 0.8492], ["Hf", 0.5392, 0.9938, 0.7552], ["Ti", 0.6214, 0.1271, 0.8194], ["O", 0.9658, 0.795, 0.8477], ["O", 0.5147, 0.4195, 0.7289], ["O", 0.506, 0.1187, 0.7864], ["Hf", 0.1785, 0.2434, 0.7733], ["O", 0.3415, 0.2103, 0.675], ["O", 0.9913, 0.1828, 0.794], ["O", 0.12, 0.0381, 0.7869], ["Hf", 0.2667, 0.0346, 0.8844], ["O", 0.2833, 0.1806, 0.741], ["O", 0.872, 0.6372, 0.8977], ["O", 0.0354, 0.5241, 0.9032], ["O", 0.9017, 0.3272, 0.7182], ["Ti", 0.206, 0.9727, 0.755], ["O", 0.3168, 0.2337, 0.8966], ["O", 0.3344, 0.528, 0.7223], ["O", 0.3605, 0.4215, 0.8492], ["O", 0.0336, 0.5255, 0.6784], ["Hf", 0.8491, 0.4843, 0.9307], ["O", 0.9858, 0.9675, 0.9608], ["O", 0.1577, 0.8308, 0.9049], ["O", 0.4634, 0.8048, 0.7268], ["O", 0.7149, 0.0515, 0.7295], ["O", 0.3469, 0.9496, 0.7344], ["Hf", 0.9186, 0.33, 0.8666], ["Hf", 0.3281, 0.3262, 0.9371], ["O", 0.981, 0.9891, 0.6759], ["Hf", 0.5059, 0.2892, 0.7601], ["O", 0.6646, 0.5623, 0.8379], ["Hf", 0.0568, 0.6851, 0.8693], ["Hf", 0.8867, 0.2044, 0.7564], ["O", 0.0003, 0.0866, 0.8484], ["O", 0.5652, 0.6515, 0.8862], ["O", 0.9874, 0.4758, 0.9598], ["O", 0.7068, 0.0087, 0.9062], ["Hf", 0.7066, 0.205, 0.6977], ["O", 0.6828, 0.3312, 0.955], ["Hf", 0.9906, 0.56, 0.7704], ["Hf", 0.8398, 0.9744, 0.7032], ["O", 0.0707, 0.8536, 0.7332], ["Hf", 0.3257, 0.6269, 0.7621], ["O", 0.4944, 0.9882, 0.959], ["Hf", 0.8389, 0.013, 0.8166], ["Hf", 0.5303, 0.6819, 0.7034], ["O", 0.234, 0.1099, 0.8445], ["Hf", 0.4637, 0.497, 0.8086], ["Ti", 0.1001, 0.4377, 0.7083], ["O", 0.4275, 0.0367, 0.9071], ["O", 0.8747, 0.6779, 0.6747], ["O", 0.1384, 0.6062, 0.7326], ["O", 0.6618, 0.8308, 0.675], ["O", 0.5425, 0.6356, 0.7725], ["O", 0.226, 0.6666, 0.8583], ["O", 0.6504, 0.2992, 0.8319], ["O", 0.1684, 0.3546, 0.6799], ["O", 0.11, 0.3888, 0.8529], ["Hf", 0.324, 0.796, 0.8209], ["O", 0.7985, 0.1572, 0.9592], ["O", 0.3134, 0.1708, 0.9596], ["Ti", 0.903, 0.0227, 0.8871], ["O", 0.8932, 0.6334, 0.7962], ["O", 0.2591, 0.439, 0.9047], ["O", 0.5933, 0.1964, 0.7341], ["O", 0.9604, 0.0833, 0.7378], ["Ti", 0.3643, 0.8587, 0.6964], ["Hf", 0.0027, 0.6782, 0.7027], ["O", 0.7107, 0.0608, 0.7882], ["O", 0.6198, 0.7961, 0.9601], ["O", 0.5067, 0.0119, 0.6777], ["O", 0.2849, 0.6632, 0.9584], ["O", 0.4307, 0.6702, 0.8285], ["O", 0.1948, 0.8241, 0.6786], ["O", 0.0677, 0.0049, 0.8987], ["O", 0.8147, 0.837, 0.9099], ["O", 0.1788, 0.629, 0.7918], ["O", 0.1719, 0.3462, 0.9595], ["Hf", 0.3601, 0.5936, 0.8693], ["O", 0.6933, 0.3383, 0.6731], ["Ti", 0.1217, 0.9439, 0.8221], ["Hf", 0.765, 0.7118, 0.8694], ["Hf", 0.3444, 0.3428, 0.7028], ["O", 0.9857, 0.21, 0.8953], ["O", 0.8728, 0.5969, 0.7386], ["O", 0.7951, 0.1614, 0.8419], ["O", 0.6385, 0.4661, 0.7846], ["Hf", 0.3291, 0.8577, 0.9329], ["O", 0.1049, 0.3418, 0.7442], ["Hf", 0.6617, 0.1407, 0.9308], ["O", 0.2825, 0.4543, 0.7868], ["O", 0.7255, 0.7706, 0.7262], ["O", 0.7786, 0.309, 0.9026]]}, "definitions": "The barrier for holes is the channel's valence edge less the insulator's, and that for electrons is the insulator's conduction edge less the channel's. By our own rule, the glass's valence edge passes over one filled level for every 20 anions, which in oxides usually puts it 0.2 to 0.7 eV under the highest, and with nitrogen can put it further. Its conduction edge passes over up to as many empty levels that are spread over fewer than ten atoms.", "run_times": ["r²SCAN and HSE06 on the channel's crystal (4 atoms): 11 s on 16 vCPUs (Intel Xeon).", "melt, quench and vibrations of the glass with PET-MAD, 6 runs (105 atoms): 1,038 to 2,885 s each on 4 vCPUs (AMD EPYC, Intel Xeon).", "r²SCAN relaxation of the glass in the DFT code, 6 runs (105 atoms): 262 to 854 s each on 16 vCPUs (AMD EPYC, Intel Xeon).", "levels of the glass in the DFT code, once with HSE06 and twice with dielectric-dependent PBE0, 6 runs (105 atoms): 416 to 771 s each on 16 vCPUs (AMD EPYC, Intel Xeon).", "melt and quench of the insulator on the channel with PET-MAD, 10 runs (282 atoms): 707 to 2,225 s each on 16 vCPUs (AMD EPYC, Intel Xeon).", "r²SCAN relaxation of the stack in the DFT code, 10 runs (372 atoms): 356 to 1,303 s each on 16 vCPUs (AMD EPYC, Intel Xeon)."]}